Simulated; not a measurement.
{"formula": "AgAu14Ga", "space_group": "Amm2", "property": "plasma frequency and Fermi velocity", "method": {"name": "r²SCAN", "program": "The DFT code and BoltzTraP2 26.3.1", "known_error": "In our tests on 28 metals, its plasma frequencies missed the measured ones by 13% in the median and were mostly too high, most of all in the magnets Fe and FeSn, at 1.7 and 2.6 times the measured."}, "notes": ["BoltzTraP2 interpolated the bands from 6444 irreducible k-points. The sums over the Fermi surface are at 300 K, without spin–orbit coupling. The plasma frequency is Drude's, unscreened. All electrons are taken to have one mean free path λ, which isn't calculated. Correlations that make electrons heavier are left out."], "structure": {"cell": {"a": 9.522, "b": 5.865, "c": 9.987}, "sites": [["Ag", "2a", 0, 0, 0], ["Au", "2b", 0.5, 0, 0.1627], ["Au", "2b", 0.5, 0, 0.6623], ["Au", "4c", 0.2452, 0, 0.3328], ["Au", "4c", 0.2507, 0, 0.8322], ["Au", "4d", 0, 0.2492, 0.7504], ["Au", "4e", 0.5, 0.2484, 0.4134], ["Au", "8f", 0.2453, 0.2485, 0.5808], ["Ga", "2a", 0, 0, 0.5031]], "relaxed_in": "r²SCAN", "starting_structure": "a calculated one from the Alexandria database"}, "values": {"plasma_frequency_eV": 6.2, "rms_fermi_velocity_1e5_m_per_s": 9.38, "resistivity_times_mean_free_path_1e-16_ohm_m2": 12.8, "lowest_plasma_frequency_eV": 5.9, "highest_plasma_frequency_eV": 6.58, "resistivity_times_mean_free_path_along_best_axis_1e-16_ohm_m2": 12.0, "resistivity_times_mean_free_path_along_worst_axis_1e-16_ohm_m2": 13.4}, "ground_state": {"method": "r²SCAN", "program": "dft", "energy_above_hull_meV_per_atom": 25, "magnetic_order": "none"}, "notes_on_the_results": {"notes": ["The plasma frequency is 6.58 eV along b, 6.10 along c and 5.90 along a, with a root mean square of 6.20. On their own k-mesh, these sums have 0.29 states per eV and atom at the Fermi level.", "The resistivity times λ is 12.0 × 10⁻¹⁶ Ω m² along b, 13.3 along c and 13.4 along a, with a harmonic mean of 12.8."]}, "run_times": {"this_property": ["r²SCAN single point with band energies, 27 runs (16 atoms, 180 k-points): from 24 s (bands at 60 k-points) to 3.8 min (bands at 537 k-points) on 16 vCPUs, summing to 58 min.", "BoltzTraP2, band interpolation and Boltzmann transport, 5 runs (16 atoms): from 7 s (8 bands, 60 irreducible k-points) to 45 s (8 bands, 2,371 irreducible k-points) on 4 vCPUs (Intel Xeon), summing to 1.7 min.", "BoltzTraP2, band interpolation and Boltzmann transport (16 atoms, 8 bands, 6,444 irreducible k-points): 2.5 min on 32 vCPUs (AMD EPYC).", "Together these used 17 vCPU-hours."]}}